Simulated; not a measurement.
{"formula": "CuNbO3", "space_group": "C2/m", "property": "elastic stiffness", "method": {"name": "r²SCAN, from the stresses under strains of about 1% with the atoms relaxed, at 0 K", "program": "dft", "known_error": "In our tests of r²SCAN on semiconductors and insulators without moments, the bulk modulus was typically 6% from the measured one (167 crystals), and the shear modulus 4%, mostly too high (57)."}, "notes": ["The constants are the independent ones, in Voigt's notation, with x along a and y in the plane of a and b.", "The first three moduli are a polycrystal's, as Hill's means of Reuss's and Voigt's bounds, and they give the sound speeds and the Debye temperature. The hydrostatic bulk modulus is a single crystal's, in the limit of zero pressure. The minimum conductivity is Cahill's estimate of what vibrations alone would carry in the same solid fully disordered, at high temperature, and isn't the crystal's.", "An elastically stable crystal can still have unstable vibrations.", "The remaining notes are on the crystal's structure and ground state.", "r²SCAN binds monovalent Cu in oxides too weakly against divalent Cu and the metal, by about 0.1 eV for each Cu atom in our test against measurement. So it makes Cu₂O unstable against CuO and Cu, though the real one is stable.", "r²SCAN puts Cu's and Ag's filled d levels too high, so such a compound's gap is typically 0.8 to 1.5 eV too narrow, and can close."], "caution": "Some of these results are doubtful; see the notes after them.", "values": {"bulk_modulus_GPa": 52.0, "shear_modulus_GPa": 25.0, "young_modulus_GPa": 64.6, "poisson_ratio": 0.29, "elastically_stable": true, "elastic_constants_GPa": {"C11": 100, "C12": 30.9, "C13": 49.2, "C22": 86.0, "C23": 34.1, "C33": 181, "C44": 19.3, "C55": 45.9, "C66": 11.6, "C15": -27.0, "C25": -13.6, "C35": -67.7, "C46": -6.6}, "density_g_per_cm3": 4.93, "hydrostatic_bulk_modulus_GPa": 37.7, "bulk_modulus_bounds_GPa": [37.7, 66.2], "shear_modulus_bounds_GPa": [17.7, 32.3], "universal_anisotropy_index": 4.9, "bulk_over_shear_modulus": 2.08, "young_moduli_along_x_y_z_GPa": [77.7, 74.1, 78.8], "linear_compressibilities_along_x_y_z_per_TPa": [8.53, 8.12, 9.88], "longitudinal_sound_speed_km_per_s": 4.16, "transverse_sound_speed_km_per_s": 2.25, "mean_sound_speed_km_per_s": 2.51, "debye_temperature_K": 312, "minimum_lattice_thermal_conductivity_W_per_m_K": 0.84}, "structure": {"cell": {"a": 9.544, "b": 8.55, "c": 6.745, "beta": 90.47}, "sites": [["Cu", "4g", 0, 0.1536, 0], ["Cu", "4i", 0.2185, 0, 0.2057], ["Nb", "4h", 0, 0.2014, 0.5], ["Nb", "4i", 0.252, 0, 0.7297], ["O", "4i", 0.1287, 0, 0.4435], ["O", "4i", 0.3161, 0, 0.9803], ["O", "8j", 0.0956, 0.1635, 0.761], ["O", "8j", 0.131, 0.3381, 0.3913]], "relaxed_in": "r²SCAN", "starting_structure": "a measured one from the Crystallography Open Database"}, "ground_state": {"method": "r²SCAN", "program": "dft", "energy_above_hull_meV_per_atom": 32, "magnetic_order": "none"}, "notes_on_the_results": {"notes": ["The crystal is so anisotropic that its polycrystal's moduli are only a rough guide."]}, "run_times": {"this_property": ["r²SCAN relaxation in a fixed cell for the elastic constants, 9 runs (20 atoms, 72 k-points): from 18 s (3 steps) to 1.8 min (8 steps) on 16 vCPUs, summing to 11 min."]}}